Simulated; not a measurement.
{"series": "infrared bands: dissociative adsorption, as the site changes (reaction: SiH₃CH₃(g) → SiH₂CH₃* + H*; crystal: Si; face: (001)-2×1; cover of the other sites: none; site's atoms: Si and Ge)", "what_changes": "the site", "about": "These values are gathered from the members' own records, and the series may have further members that aren't given here. A pair of members is compared in the methods that have both. The methods disagree on it if two put it in opposite orders, each by more than any stated margin, and it's otherwise too close to tell if one is within that margin. Signs are counted likewise. A percentage is null where the mean size is within the margin. Agreement between methods doesn't show that they're right.", "quantities": [{"quantity": "the harmonic wavenumber of the mean C–H stretch of CH₃ on M, after the step, in cm⁻¹", "methods_and_checks": ["Plane-wave PAW DFT on slabs in VASP 6.6.1, with each method's force constants at its own minimum, for the atoms around the named group alone. In the quantity's name, M stands for an added group's central atom, A for one of the face's own atoms other than C, N, O or a chalcogen, and Hal for a halogen. A mean is over r²SCAN+rVV10's modes of that motion, by our code's assignment, whatever their phase or intensity, so neither it nor a highest mode need be where a member's band peaks. The other methods' modes are matched to those. Anharmonicity, which these values lack, lowers a stretch of H by about 4%, or more if it's hydrogen-bonded. Against 31 measured bands of groups on semiconductors, r²SCAN+rVV10's wavenumbers (with anharmonicity for stretches of H, and otherwise harmonic) are a median 0.6% off, or 12 cm⁻¹, with 12 too high. 30 are within 6%, and the worst is 7% off. Of 23 differences of 20 cm⁻¹ or more between like bands, 23 have the right sign, and their median error is 30%. That passed our marks, which were a median of 2.5%, nine in ten within 6%, four signs in five, and differences to 50%."], "members": [{"member": "at neighbouring atoms of two dimers in one row (bare Si and bare Ge)", "note": "Here it's the mean C–H stretch of CH₃ on Si.", "r²SCAN+rVV10": 3067.0, "rev-vdW-DF2": 2976.0, "PBEsol": 3001.0}, {"member": "at the two atoms of one dimer (bare Si and bare Ge)", "note": "Here it's the mean C–H stretch of CH₃ on Si.", "r²SCAN+rVV10": 3069.0, "rev-vdW-DF2": 2982.0, "PBEsol": 3010.0}], "agreement": {"margin": 10.0, "all methods": {"on_each_member's_sign": {"agree": 2, "disagree": 0}, "on_each_pair's_order": {"agree": 0, "disagree": 0, "too_close_to_tell": 1}}, "rev-vdW-DF2 against r²SCAN+rVV10": {"on_each_member's_sign": {"agree": 2, "disagree": 0}, "on_each_pair's_order": {"agree": 0, "disagree": 0, "too_close_to_tell": 1}, "mean_difference": -89.0, "mean_absolute_difference_as_percent_of_the_mean_size": 2.9, "mean_absolute_difference_in_changes_between_members_as_percent_of_their_mean_size": null}, "PBEsol against r²SCAN+rVV10": {"on_each_member's_sign": {"agree": 2, "disagree": 0}, "on_each_pair's_order": {"agree": 0, "disagree": 0, "too_close_to_tell": 1}, "mean_difference": -62.5, "mean_absolute_difference_as_percent_of_the_mean_size": 2.0, "mean_absolute_difference_in_changes_between_members_as_percent_of_their_mean_size": null}}}, {"quantity": "the harmonic wavenumber of the mean M–H stretch of MH₂, after the step, in cm⁻¹", "methods_and_checks": ["Plane-wave PAW DFT on slabs in VASP 6.6.1, with each method's force constants at its own minimum, for the atoms around the named group alone. In the quantity's name, M stands for an added group's central atom, A for one of the face's own atoms other than C, N, O or a chalcogen, and Hal for a halogen. A mean is over r²SCAN+rVV10's modes of that motion, by our code's assignment, whatever their phase or intensity, so neither it nor a highest mode need be where a member's band peaks. The other methods' modes are matched to those. Anharmonicity, which these values lack, lowers a stretch of H by about 4%, or more if it's hydrogen-bonded. Against 31 measured bands of groups on semiconductors, r²SCAN+rVV10's wavenumbers (with anharmonicity for stretches of H, and otherwise harmonic) are a median 0.6% off, or 12 cm⁻¹, with 12 too high. 30 are within 6%, and the worst is 7% off. Of 23 differences of 20 cm⁻¹ or more between like bands, 23 have the right sign, and their median error is 30%. That passed our marks, which were a median of 2.5%, nine in ten within 6%, four signs in five, and differences to 50%."], "members": [{"member": "at neighbouring atoms of two dimers in one row (bare Si and bare Ge)", "note": "Here it's the mean Si–H stretch of SiH₂ on C and Ge.", "r²SCAN+rVV10": 2207.0, "rev-vdW-DF2": 2137.0, "PBEsol": 2143.0}, {"member": "at the two atoms of one dimer (bare Si and bare Ge)", "note": "Here it's the mean Si–H stretch of SiH₂ on C and Ge.", "r²SCAN+rVV10": 2192.0, "rev-vdW-DF2": 2118.0, "PBEsol": 2130.0}], "agreement": {"margin": 10.0, "all methods": {"on_each_member's_sign": {"agree": 2, "disagree": 0}, "on_each_pair's_order": {"agree": 1, "disagree": 0}}, "rev-vdW-DF2 against r²SCAN+rVV10": {"on_each_member's_sign": {"agree": 2, "disagree": 0}, "on_each_pair's_order": {"agree": 1, "disagree": 0}, "mean_difference": -72.0, "mean_absolute_difference_as_percent_of_the_mean_size": 3.3, "mean_absolute_difference_in_changes_between_members_as_percent_of_their_mean_size": 26.7}, "PBEsol against r²SCAN+rVV10": {"on_each_member's_sign": {"agree": 2, "disagree": 0}, "on_each_pair's_order": {"agree": 1, "disagree": 0}, "mean_difference": -63.0, "mean_absolute_difference_as_percent_of_the_mean_size": 2.9, "mean_absolute_difference_in_changes_between_members_as_percent_of_their_mean_size": 13.3}}}, {"quantity": "the harmonic wavenumber of the mean A–H stretch of AH, after the step, in cm⁻¹", "methods_and_checks": ["Plane-wave PAW DFT on slabs in VASP 6.6.1, with each method's force constants at its own minimum, for the atoms around the named group alone. In the quantity's name, M stands for an added group's central atom, A for one of the face's own atoms other than C, N, O or a chalcogen, and Hal for a halogen. A mean is over r²SCAN+rVV10's modes of that motion, by our code's assignment, whatever their phase or intensity, so neither it nor a highest mode need be where a member's band peaks. The other methods' modes are matched to those. Anharmonicity, which these values lack, lowers a stretch of H by about 4%, or more if it's hydrogen-bonded. Against 31 measured bands of groups on semiconductors, r²SCAN+rVV10's wavenumbers (with anharmonicity for stretches of H, and otherwise harmonic) are a median 0.6% off, or 12 cm⁻¹, with 12 too high. 30 are within 6%, and the worst is 7% off. Of 23 differences of 20 cm⁻¹ or more between like bands, 23 have the right sign, and their median error is 30%. That passed our marks, which were a median of 2.5%, nine in ten within 6%, four signs in five, and differences to 50%."], "members": [{"member": "at neighbouring atoms of two dimers in one row (bare Si and bare Ge)", "note": "Here it's the mean Si–H stretch of SiH on three Si.", "r²SCAN+rVV10": 2144.0, "rev-vdW-DF2": 2062.0, "PBEsol": 2077.0}, {"member": "at the two atoms of one dimer (bare Si and bare Ge)", "note": "Here it's the mean Si–H stretch of SiH on Ge and two Si.", "r²SCAN+rVV10": 2159.0, "rev-vdW-DF2": 2076.0, "PBEsol": 2089.0}], "agreement": {"margin": 10.0, "all methods": {"on_each_member's_sign": {"agree": 2, "disagree": 0}, "on_each_pair's_order": {"agree": 1, "disagree": 0}}, "rev-vdW-DF2 against r²SCAN+rVV10": {"on_each_member's_sign": {"agree": 2, "disagree": 0}, "on_each_pair's_order": {"agree": 1, "disagree": 0}, "mean_difference": -82.5, "mean_absolute_difference_as_percent_of_the_mean_size": 3.8, "mean_absolute_difference_in_changes_between_members_as_percent_of_their_mean_size": 6.7}, "PBEsol against r²SCAN+rVV10": {"on_each_member's_sign": {"agree": 2, "disagree": 0}, "on_each_pair's_order": {"agree": 1, "disagree": 0}, "mean_difference": -68.5, "mean_absolute_difference_as_percent_of_the_mean_size": 3.2, "mean_absolute_difference_in_changes_between_members_as_percent_of_their_mean_size": 20.0}}}, {"quantity": "the harmonic wavenumber of the highest heavy-atom stretch of CH₃ on M, after the step, in cm⁻¹", "methods_and_checks": ["Plane-wave PAW DFT on slabs in VASP 6.6.1, with each method's force constants at its own minimum, for the atoms around the named group alone. In the quantity's name, M stands for an added group's central atom, A for one of the face's own atoms other than C, N, O or a chalcogen, and Hal for a halogen. A mean is over r²SCAN+rVV10's modes of that motion, by our code's assignment, whatever their phase or intensity, so neither it nor a highest mode need be where a member's band peaks. The other methods' modes are matched to those. Anharmonicity, which these values lack, lowers a stretch of H by about 4%, or more if it's hydrogen-bonded. Against 31 measured bands of groups on semiconductors, r²SCAN+rVV10's wavenumbers (with anharmonicity for stretches of H, and otherwise harmonic) are a median 0.6% off, or 12 cm⁻¹, with 12 too high. 30 are within 6%, and the worst is 7% off. Of 23 differences of 20 cm⁻¹ or more between like bands, 23 have the right sign, and their median error is 30%. That passed our marks, which were a median of 2.5%, nine in ten within 6%, four signs in five, and differences to 50%."], "members": [{"member": "at neighbouring atoms of two dimers in one row (bare Si and bare Ge)", "note": "Here it's the highest heavy-atom stretch of CH₃ on Si.", "r²SCAN+rVV10": 707.0, "rev-vdW-DF2": 683.0, "PBEsol": 692.0}, {"member": "at the two atoms of one dimer (bare Si and bare Ge)", "note": "Here it's the highest heavy-atom stretch of CH₃ on Si.", "r²SCAN+rVV10": 709.0, "rev-vdW-DF2": 687.0, "PBEsol": 697.0}], "agreement": {"margin": 10.0, "all methods": {"on_each_member's_sign": {"agree": 2, "disagree": 0}, "on_each_pair's_order": {"agree": 0, "disagree": 0, "too_close_to_tell": 1}}, "rev-vdW-DF2 against r²SCAN+rVV10": {"on_each_member's_sign": {"agree": 2, "disagree": 0}, "on_each_pair's_order": {"agree": 0, "disagree": 0, "too_close_to_tell": 1}, "mean_difference": -23.0, "mean_absolute_difference_as_percent_of_the_mean_size": 3.2, "mean_absolute_difference_in_changes_between_members_as_percent_of_their_mean_size": null}, "PBEsol against r²SCAN+rVV10": {"on_each_member's_sign": {"agree": 2, "disagree": 0}, "on_each_pair's_order": {"agree": 0, "disagree": 0, "too_close_to_tell": 1}, "mean_difference": -13.5, "mean_absolute_difference_as_percent_of_the_mean_size": 1.9, "mean_absolute_difference_in_changes_between_members_as_percent_of_their_mean_size": null}}}, {"quantity": "the harmonic wavenumber of the mean umbrella of CH₃ on M, after the step, in cm⁻¹", "methods_and_checks": ["Plane-wave PAW DFT on slabs in VASP 6.6.1, with each method's force constants at its own minimum, for the atoms around the named group alone. In the quantity's name, M stands for an added group's central atom, A for one of the face's own atoms other than C, N, O or a chalcogen, and Hal for a halogen. A mean is over r²SCAN+rVV10's modes of that motion, by our code's assignment, whatever their phase or intensity, so neither it nor a highest mode need be where a member's band peaks. The other methods' modes are matched to those. Anharmonicity, which these values lack, lowers a stretch of H by about 4%, or more if it's hydrogen-bonded. Against 31 measured bands of groups on semiconductors, r²SCAN+rVV10's wavenumbers (with anharmonicity for stretches of H, and otherwise harmonic) are a median 0.6% off, or 12 cm⁻¹, with 12 too high. 30 are within 6%, and the worst is 7% off. Of 23 differences of 20 cm⁻¹ or more between like bands, 23 have the right sign, and their median error is 30%. That passed our marks, which were a median of 2.5%, nine in ten within 6%, four signs in five, and differences to 50%."], "members": [{"member": "at neighbouring atoms of two dimers in one row (bare Si and bare Ge)", "note": "Here it's the mean umbrella of CH₃ on Si.", "r²SCAN+rVV10": 1258.0, "rev-vdW-DF2": 1230.0, "PBEsol": 1204.0}, {"member": "at the two atoms of one dimer (bare Si and bare Ge)", "note": "Here it's the mean umbrella of CH₃ on Si.", "r²SCAN+rVV10": 1264.0, "rev-vdW-DF2": 1235.0, "PBEsol": 1207.0}], "agreement": {"margin": 10.0, "all methods": {"on_each_member's_sign": {"agree": 2, "disagree": 0}, "on_each_pair's_order": {"agree": 0, "disagree": 0, "too_close_to_tell": 1}}, "rev-vdW-DF2 against r²SCAN+rVV10": {"on_each_member's_sign": {"agree": 2, "disagree": 0}, "on_each_pair's_order": {"agree": 0, "disagree": 0, "too_close_to_tell": 1}, "mean_difference": -28.5, "mean_absolute_difference_as_percent_of_the_mean_size": 2.3, "mean_absolute_difference_in_changes_between_members_as_percent_of_their_mean_size": null}, "PBEsol against r²SCAN+rVV10": {"on_each_member's_sign": {"agree": 2, "disagree": 0}, "on_each_pair's_order": {"agree": 0, "disagree": 0, "too_close_to_tell": 1}, "mean_difference": -55.5, "mean_absolute_difference_as_percent_of_the_mean_size": 4.4, "mean_absolute_difference_in_changes_between_members_as_percent_of_their_mean_size": null}}}, {"quantity": "the harmonic wavenumber of the mean scissor of MH₂, after the step, in cm⁻¹", "methods_and_checks": ["Plane-wave PAW DFT on slabs in VASP 6.6.1, with each method's force constants at its own minimum, for the atoms around the named group alone. In the quantity's name, M stands for an added group's central atom, A for one of the face's own atoms other than C, N, O or a chalcogen, and Hal for a halogen. A mean is over r²SCAN+rVV10's modes of that motion, by our code's assignment, whatever their phase or intensity, so neither it nor a highest mode need be where a member's band peaks. The other methods' modes are matched to those. Anharmonicity, which these values lack, lowers a stretch of H by about 4%, or more if it's hydrogen-bonded. Against 31 measured bands of groups on semiconductors, r²SCAN+rVV10's wavenumbers (with anharmonicity for stretches of H, and otherwise harmonic) are a median 0.6% off, or 12 cm⁻¹, with 12 too high. 30 are within 6%, and the worst is 7% off. Of 23 differences of 20 cm⁻¹ or more between like bands, 23 have the right sign, and their median error is 30%. That passed our marks, which were a median of 2.5%, nine in ten within 6%, four signs in five, and differences to 50%."], "members": [{"member": "at neighbouring atoms of two dimers in one row (bare Si and bare Ge)", "note": "Here it's the mean scissor of SiH₂ on C and Ge.", "r²SCAN+rVV10": 936.0, "rev-vdW-DF2": 904.0, "PBEsol": 887.0}, {"member": "at the two atoms of one dimer (bare Si and bare Ge)", "note": "Here it's the mean scissor of SiH₂ on C and Ge.", "r²SCAN+rVV10": 936.0, "rev-vdW-DF2": 903.0, "PBEsol": 888.0}], "agreement": {"margin": 10.0, "all methods": {"on_each_member's_sign": {"agree": 2, "disagree": 0}, "on_each_pair's_order": {"agree": 0, "disagree": 0, "too_close_to_tell": 1}}, "rev-vdW-DF2 against r²SCAN+rVV10": {"on_each_member's_sign": {"agree": 2, "disagree": 0}, "on_each_pair's_order": {"agree": 0, "disagree": 0, "too_close_to_tell": 1}, "mean_difference": -32.5, "mean_absolute_difference_as_percent_of_the_mean_size": 3.5, "mean_absolute_difference_in_changes_between_members_as_percent_of_their_mean_size": null}, "PBEsol against r²SCAN+rVV10": {"on_each_member's_sign": {"agree": 2, "disagree": 0}, "on_each_pair's_order": {"agree": 0, "disagree": 0, "too_close_to_tell": 1}, "mean_difference": -48.5, "mean_absolute_difference_as_percent_of_the_mean_size": 5.2, "mean_absolute_difference_in_changes_between_members_as_percent_of_their_mean_size": null}}}]}